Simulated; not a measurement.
{"series": "Decomposition of MBr5 in the gas", "what_changes": "the metal M", "about": "These values are gathered from the members' own records, and the series may have further members that aren't given here. A pair of members is compared in the methods that have both. The methods disagree on it if two put it in opposite orders, each by more than any stated margin, and it's otherwise too close to tell if one is within that margin. Signs are counted likewise. A percentage is null where the mean size is within the margin. Agreement between methods doesn't show that they're right.", "quantities": [{"quantity": "log10 of the forward rate per second of the first step of decomposition, or of a ceiling on it, at 300 °C", "methods_and_checks": ["Single points in Gaussian bases in the DFT code, on PBE0-D3(BJ) structures, for the single steps that a search with the learned potential OrbMol-v2 found likeliest. Saddles have transition-state theory's rates, and bonds that break without one a ceiling, from rejoining at every collision. The rates are for 10 Pa of the vapour in 100 Pa of N2, and are forward ones alone, so less is lost where the products rejoin. Surfaces, chains and routes of several steps aren't counted, and can be far faster. Against 5 measured rates of silanes' and aluminium alkyls' eliminations at high pressure, the rates were off by a mean factor of 18.1 in ωB97M-V, 19.8 in PBE0-D3(BJ) and 86.0 in r²SCAN-D4. As free-energy barriers, in ωB97M-V, 8 differences between them of over 0.2 eV (0.68 on average) were 29% off, and 100% had the right sign. So ωB97M-V missed our pass mark (tenfold, with differences under 50% off and 85% right in sign). No transition metal's rate was checked, nor the slowing at low pressure."], "members": [{"member": "NbBr5", "note": "In ωB97M-V at 300 °C the fastest is NbBr5 → NbBr4 + Br, which has only a ceiling. Each channel is weighted by the share of the formula units that are in its reactant. Its own record has doubts.", "ωB97M-V": -0.4, "PBE0-D3(BJ)": -2.6, "r²SCAN-D4": -4.1, "ωB97M(2)": -2.8, "CCSD(T)": -2.4}, {"member": "TaBr5", "note": "In ωB97M-V at 300 °C the fastest is TaBr5 → TaBr4 + Br, which has only a ceiling. Each channel is weighted by the share of the formula units that are in its reactant.", "ωB97M-V": -5.7, "PBE0-D3(BJ)": -7.9, "r²SCAN-D4": -8.8, "ωB97M(2)": -8.0, "CCSD(T)": -7.7}, {"member": "WBr5", "note": "In ωB97M-V at 300 °C the fastest is WBr5 → WBr4 + Br, which has only a ceiling. Each channel is weighted by the share of the formula units that are in its reactant. Its own record has doubts.", "ωB97M-V": 0.2, "PBE0-D3(BJ)": -1.8, "r²SCAN-D4": -2.6, "ωB97M(2)": -2.3, "CCSD(T)": -1.4}], "agreement": {"margin": 0.5, "all methods": {"on_each_member's_sign": {"agree": 1, "disagree": 0, "too_close_to_tell": 2}, "on_each_pair's_order": {"agree": 2, "disagree": 0, "too_close_to_tell": 1}}, "PBE0-D3(BJ) against ωB97M-V": {"on_each_member's_sign": {"agree": 1, "disagree": 0, "too_close_to_tell": 2}, "on_each_pair's_order": {"agree": 3, "disagree": 0}, "mean_difference": -2.13, "mean_absolute_difference_as_percent_of_the_mean_size": 101.6, "mean_absolute_difference_in_changes_between_members_as_percent_of_their_mean_size": 3.4}, "r²SCAN-D4 against ωB97M-V": {"on_each_member's_sign": {"agree": 1, "disagree": 0, "too_close_to_tell": 2}, "on_each_pair's_order": {"agree": 3, "disagree": 0}, "mean_difference": -3.2, "mean_absolute_difference_as_percent_of_the_mean_size": 152.4, "mean_absolute_difference_in_changes_between_members_as_percent_of_their_mean_size": 15.3}, "ωB97M(2) against ωB97M-V": {"on_each_member's_sign": {"agree": 1, "disagree": 0, "too_close_to_tell": 2}, "on_each_pair's_order": {"agree": 2, "disagree": 0, "too_close_to_tell": 1}, "mean_difference": -2.4, "mean_absolute_difference_as_percent_of_the_mean_size": 114.3, "mean_absolute_difference_in_changes_between_members_as_percent_of_their_mean_size": 3.4}, "CCSD(T) against ωB97M-V": {"on_each_member's_sign": {"agree": 1, "disagree": 0, "too_close_to_tell": 2}, "on_each_pair's_order": {"agree": 3, "disagree": 0}, "mean_difference": -1.87, "mean_absolute_difference_as_percent_of_the_mean_size": 88.9, "mean_absolute_difference_in_changes_between_members_as_percent_of_their_mean_size": 6.8}}}]}